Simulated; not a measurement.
{"material": "amorphous Al₅₃Hf₃₆Si₁₁ oxide", "family": "amorphous high-κ oxides", "design": {"base": "Al", "second": "Hf", "second_percent": 36, "third": "Si", "third_percent": 11, "fourth": null, "fourth_percent": 0, "nitrogen": 0}, "nominal_atomic_percent": {"Al": 19.38, "Hf": 13.16, "O": 63.44, "Si": 4.02}, "method": "One cell of this glass, which learned potentials quenched from the melt and DFT then relaxed. One cell's values scatter about the glass's. Springs kept the hot anions from pairing. So fast a quench leaves more disorder than a real glass has, and the composition may really crystallise or unmix. VASP then calculated the cells in r²SCAN+rVV10 at one k-point, without spin. A cell counts as relaxed if no force is over 0.15 eV/Å. A learned potential proposes how the ions follow a strain or a field, and directions in which it slides are pinned. That can leave one cell's modulus a fifth too high. The moduli are Voigt's averages, an upper bound. Neighbours are counted within 1.32 times the cation's usual distance to its three nearest anions, and their means are over the cations. The mean bond length averages each kind of bond's median. The formation energy is from the elements' crystals and molecules, whose runs had their own cutoff and k-meshes, with no correction. The electrons' responses are plain r²SCAN's. The spectrum is of independent electrons on a finer mesh, with the empty bands raised by HSE06's shift. Tauc's line is fitted where α is 30,000 to 200,000 per cm, and no gap is given where it ends well below the cells' lowest transitions. The index is at 633 nm, from ε∞ in a finite field, with that spectrum's dispersion.", "check_against_measurements": {"summary": "Against measurements on dense films and bulk glasses of oxides and oxynitrides, this method's mean error, and its root-mean-square error in a change, were: density 1% low and 5% (45 cases); Young's modulus 18% low and 21% (29 cases); index 1% high and 3% (34 cases); dielectric constant κ 3% low and 37% (76 cases); Tauc gap 13% low and 23% (31 cases, and 1 with no value). Over amorphous materials of all sorts, they were 1% high and 2% for 50 bond lengths, and 1% high and 13% for 53 coordination numbers. No formation energy or thermal conductivity was compared.", "properties": {"density": {"bar": "met", "least_change_taken_as_resolved": "12%"}, "Young's modulus": {"bar": "missed, with an error in a change of 21% (23% among films), against a bar of 11% and 64% for predicting no change", "least_change_taken_as_resolved": "26%"}, "refractive index": {"bar": "missed, with an error in a change of 4.1% among films, against a bar of 3.5% and 19% for predicting no change", "least_change_taken_as_resolved": "7%"}, "dielectric constant κ": {"bar": "missed, with an error in a change of 37% (45% among films), against a bar of 15% and 90% for predicting no change", "least_change_taken_as_resolved": "57%"}, "Tauc gap": {"bar": "missed, with an error in a change of 23%, against a bar of 9% and 39% for predicting no change", "least_change_taken_as_resolved": "26%"}, "mean bond length": {"bar": "missed, with an error in a change of 2.7% among films, against a bar of 2% and 22% for predicting no change", "least_change_taken_as_resolved": "4%"}, "mean coordination number": {"bar": "missed, with an error in a change of 13% (15% among films), against a bar of 10% and 69% for predicting no change", "least_change_taken_as_resolved": "17%"}}}, "atoms_in_the_cell": {"Al": 20, "Hf": 14, "O": 66, "Si": 4}, "density_g_per_cm3": 5.82, "youngs_modulus_gpa": 126.828, "mean_coordination": 5.263, "mean_bond_length_angstrom": 1.926, "formation_energy_ev_per_atom": -3.352, "static_dielectric_constant": 11.438, "refractive_index": 1.841, "tauc_gap_ev": 5.835, "bulk_modulus_gpa": 94.399, "shear_modulus_gpa": 49.694, "electronic_dielectric_constant": 3.319, "hse06_gap_between_levels_at_gamma_ev": 5.497, "failures": [], "structure_from_the_learned_potential": {"cubic_cell_side_angstrom": 10.749, "positions_angstrom": {"Al": [[5.057, 1.626, 8.032], [2.022, 0.894, 7.088], [3.857, 1.928, 5.193], [5.413, 6.591, 8.923], [0.495, 6.798, 0.961], [3.576, 7.259, 1.628], [1.208, 8.732, 6.221], [8.79, 7.375, 2.849], [3.988, 4.509, 9.006], [7.652, 2.38, 8.435], [0.158, 2.558, 8.069], [2.841, 2.02, 9.98], [9.841, 9.957, 0.755], [8.225, 4.311, 3.868], [6.951, 6.987, 4.818], [9.902, 0.131, 8.173], [0.347, 7.056, 4.318], [2.277, 9.858, 0.652], [7.097, 10.438, 6.862], [2.539, 7.091, 9.453]], "Hf": [[3.323, 6.605, 5.186], [6.56, 8.631, 1.665], [9.154, 8.457, 6.442], [3.999, 9.135, 7.306], [5.995, 1.01, 3.383], [1.479, 1.478, 2.053], [9.389, 10.254, 4.002], [0.887, 3.578, 4.811], [3.527, 9.684, 3.916], [9.051, 2.257, 2.149], [0.495, 5.618, 7.768], [3.772, 4.262, 3.072], [5.678, 4.343, 6.105], [6.686, 5.309, 0.797]], "O": [[8.5, 9.925, 7.785], [7.819, 6.913, 1.358], [8.632, 0.81, 0.695], [2.849, 0.777, 0.478], [1.999, 9.088, 9.822], [2.187, 3.317, 0.262], [9.829, 3.532, 3.943], [4.149, 7.803, 8.985], [3.801, 0.396, 7.968], [2.293, 6.842, 0.504], [5.47, 6.103, 5.08], [0.218, 3.902, 9.253], [3.089, 8.935, 1.933], [2.504, 7.478, 6.934], [10.635, 9.801, 5.474], [7.925, 10.026, 5.358], [1.831, 8.12, 4.497], [4.861, 5.415, 7.677], [6.235, 1.511, 1.481], [3.669, 4.501, 5.09], [10.317, 10.252, 9.785], [4.665, 2.666, 6.61], [10.674, 2.579, 0.927], [10.509, 1.118, 3.158], [7.05, 3.642, 4.929], [10.609, 6.927, 2.591], [7.911, 4.357, 10.188], [6.646, 1.615, 9.677], [9.287, 1.869, 8.555], [7.034, 8.123, 3.516], [6.708, 1.354, 7.269], [7.945, 3.923, 2.133], [0.764, 7.127, 9.113], [1.287, 5.529, 4.755], [2.542, 0.541, 3.398], [1.765, 1.872, 8.632], [5.313, 4.544, 1.97], [3.392, 6.315, 3.097], [5.866, 9.383, 7.391], [2.396, 10.064, 6.284], [4.706, 0.368, 4.988], [7.109, 6.559, 9.145], [1.967, 3.264, 3.041], [0.142, 5.161, 0.706], [2.464, 5.368, 8.791], [10.448, 8.227, 0.186], [0.164, 9.113, 7.824], [5.012, 5.348, 10.172], [9.336, 5.685, 8.159], [2.19, 2.074, 5.696], [7.631, 7.296, 6.371], [4.649, 2.525, 3.708], [5.24, 7.284, 1.114], [0.342, 3.814, 6.762], [7.99, 1.103, 3.503], [8.218, 6.003, 3.971], [0.733, 10.374, 1.36], [8.875, 9.302, 2.136], [0.027, 7.114, 6.25], [7.241, 4.04, 7.789], [0.227, 1.006, 7.089], [4.252, 2.775, 9.214], [6.679, 9.948, 0.157], [5.314, 9.97, 2.776], [9.519, 8.115, 4.336], [4.316, 8.403, 5.325]], "Si": [[7.001, 0.769, 0.264], [0.621, 3.816, 0.07], [7.949, 5.209, 8.798], [0.384, 8.759, 9.454]]}}, "structure_relaxed_by_dft": {"cubic_cell_side_angstrom": 10.627, "positions_angstrom": {"Al": [[5.075, 1.282, 7.946], [1.158, 0.671, 6.413], [3.533, 1.53, 4.947], [5.196, 6.223, 8.827], [0.476, 6.674, 0.984], [3.626, 7.113, 1.609], [1.335, 8.639, 6.202], [8.684, 7.198, 3.001], [3.612, 4.187, 9.199], [7.537, 2.687, 8.579], [10.618, 2.616, 7.882], [2.814, 1.514, 9.427], [9.74, 9.839, 0.814], [7.917, 4.179, 3.762], [6.818, 6.853, 4.946], [9.614, 0.334, 8.283], [0.465, 7.052, 4.321], [2.272, 9.692, 0.691], [7.165, 0.151, 6.702], [2.488, 7.062, 9.3]], "Hf": [[3.422, 6.446, 5.323], [6.619, 8.51, 1.666], [9.044, 8.517, 6.424], [3.99, 9.157, 7.491], [6.02, 1.219, 3.343], [1.657, 1.4, 2.148], [9.421, 10.272, 3.907], [0.763, 3.591, 4.654], [3.843, 9.404, 3.858], [9.141, 2.346, 2.011], [0.526, 5.612, 7.613], [3.749, 4.219, 3.104], [5.514, 3.859, 6.151], [6.592, 5.245, 0.766]], "O": [[8.293, 9.953, 7.78], [7.848, 6.731, 1.434], [8.579, 0.84, 0.679], [2.703, 0.77, 0.464], [1.989, 8.964, 9.722], [2.37, 3.337, 10.368], [9.587, 3.537, 3.826], [4.191, 7.649, 8.938], [3.788, 0.166, 8.676], [2.285, 6.748, 0.518], [5.477, 5.797, 5.218], [0.208, 3.942, 9.046], [3.217, 8.812, 1.887], [2.517, 7.473, 7.029], [0.242, 9.935, 5.366], [8.014, 10.107, 5.317], [1.99, 8.038, 4.546], [4.657, 5.07, 7.607], [6.142, 1.515, 1.398], [3.6, 4.332, 5.09], [10.206, 10.176, 9.751], [4.372, 2.188, 6.4], [0.214, 2.446, 0.804], [10.546, 1.267, 3.181], [6.636, 3.229, 4.516], [10.51, 6.798, 2.648], [7.719, 4.167, 9.814], [6.556, 1.476, 9.479], [9.14, 2.008, 8.772], [6.965, 7.91, 3.571], [6.763, 1.848, 7.108], [7.887, 3.913, 1.967], [0.698, 7.094, 8.999], [1.338, 5.516, 4.816], [2.637, 0.36, 3.563], [1.44, 1.539, 8.238], [5.36, 4.529, 2.083], [3.501, 6.32, 3.188], [5.638, 10.203, 7.242], [2.481, 10.065, 6.445], [4.844, 0.276, 4.806], [6.878, 6.453, 9.177], [1.89, 3.347, 2.866], [0.261, 5.003, 0.727], [2.372, 5.365, 8.633], [10.316, 8.129, 0.229], [0.157, 9.164, 7.731], [4.807, 5.104, 10.152], [9.237, 5.9, 8.096], [1.824, 1.97, 5.374], [7.47, 7.447, 6.439], [4.288, 2.327, 3.483], [5.3, 7.119, 1.097], [0.172, 3.855, 6.584], [8.059, 1.151, 3.315], [8.132, 5.838, 4.177], [0.748, 10.167, 1.525], [8.75, 9.225, 2.174], [0.075, 7.182, 6.192], [7.253, 4.242, 7.447], [10.152, 1.214, 6.782], [4.192, 2.571, 8.9], [6.73, 9.768, 0.121], [5.49, 9.885, 2.687], [9.504, 8.161, 4.356], [4.468, 8.251, 5.465]], "Si": [[6.946, 0.73, 0.238], [0.785, 3.741, 10.554], [7.851, 5.3, 8.572], [0.354, 8.699, 9.357]]}}, "run_times": ["melt and quench on the learned potential PET-MAD-S 1.6 (with VASP's single points, to correct its pressure), 6 runs (96 to 104 atoms): 4,868 to 7,175 s each on 4 vCPUs (AMD EPYC, Intel Xeon).", "r²SCAN+rVV10 relaxation in VASP, 6 runs (96 to 104 atoms): 299 to 1,200 s each on 16 vCPUs (AMD EPYC).", "r²SCAN response to a field in VASP, 4 runs (96 to 104 atoms): 1,121 to 1,854 s each on 16 vCPUs (AMD EPYC).", "r²SCAN+rVV10 force constants in VASP, 4 runs (96 to 104 atoms): 415 to 844 s each on 16 vCPUs (AMD EPYC, Intel Xeon).", "r²SCAN+rVV10 elastic constants in VASP, 6 runs (96 to 104 atoms): 853 to 1,736 s each on 16 vCPUs (AMD EPYC, Intel Xeon).", "HSE06 levels in VASP, 4 runs (96 to 104 atoms): 128 to 243 s each on 16 vCPUs (AMD EPYC, Intel Xeon).", "r²SCAN optical spectrum in VASP, 4 runs (96 to 104 atoms): 355 to 767 s each on 16 vCPUs (AMD EPYC, Intel Xeon)."]}